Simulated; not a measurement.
{"formula": "NaMnScTe3", "space_group": "Cmcm", "property": "effective masses", "method": {"name": "r²SCAN+rVV10 without spin–orbit coupling or phonons, as the bare bands' conductivity masses, averaged over each edge's carriers at 300 K", "program": "The DFT code and BoltzTraP2 26.3.1", "known_error": "We have no test on magnets, whose masses depend strongly on the functional."}, "notes": ["A carrier's mass is the harmonic mean over directions.", "The distance to the next band is the least at one k-point, among the states within 0.1 eV of the edge.", "The masses are averaged over magnetic domains.", "Spin–orbit coupling on its heavy atoms can change the masses markedly.", "The moments are held in their order, which a real crystal may have lost at 300 K. Another order, even of nearly the same energy, can halve or double a heavy mass.", "The remaining notes are on the crystal's structure and ground state.", "Without a U, the gap in r²SCAN+rVV10 of a compound with moments on an open d shell can be several times too narrow.", "With spin–orbit coupling a gap in r²SCAN+rVV10 is usually too narrow, so it needn't be nearer the real one than the gap without.", "r²SCAN+rVV10 can choose the wrong magnetic order, or give one to a crystal that really has none."], "caution": "The crystal's structure or ground state is in some doubt; see the notes after the results.", "values": {"electron_mass_mₑ": 1.4, "electron_masses_by_direction_mₑ": {"along a": 0.83, "along c": 1.6, "along b": 3.5}, "electron_density_of_states_mass_mₑ": 1.9, "effective_density_of_conduction_states_at_300_K_per_cm3": 6.5e+19, "distance_to_the_next_conduction_band_of_its_spin_eV": 0.0, "hole_mass_mₑ": 1.0, "hole_masses_by_direction_mₑ": {"along b": 0.54, "along a": 1.4, "along c": 2.3}, "hole_density_of_states_mass_mₑ": 2.3, "effective_density_of_valence_states_at_300_K_per_cm3": 9e+19, "distance_to_the_next_valence_band_of_its_spin_eV": 0.0}, "structure": {"cell": {"a": 4.18, "b": 14.518, "c": 11.199}, "sites": [["Na", "4c", 0, 0.2377, 0.25], ["Mn", "4c", 0, 0.5295, 0.25], ["Sc", "4a", 0, 0, 0], ["Te", "4c", 0, 0.9138, 0.25], ["Te", "8f", 0, 0.3646, 0.557]], "relaxed_in": "r²SCAN+rVV10", "starting_structure": "a calculated one from the Open Quantum Materials Database"}, "ground_state": {"method": "r²SCAN+rVV10", "program": "dft", "energy_above_hull_meV_per_atom": 46, "magnetic_order": "antiferromagnetic"}, "notes_on_the_results": {"notes": ["The magnetic cell is twice as large as the crystal's primitive cell. That folds the bands, so the next band can be the same one, brought from another wavevector.", "The remaining notes are on the crystal's structure and ground state.", "The ground state's band edges weren't searched for again with spin–orbit coupling, so its gap with that may be too wide."]}, "run_times": {"this_property": ["r²SCAN+rVV10 single point with band energies, 7 runs (24 atoms, 60 k-points, spin-polarised): from 49 s (bands at 1 k-point) to 5.0 min (bands at 320 k-points) on 16 vCPUs (Intel Xeon), summing to 21 min.", "BoltzTraP2, band interpolation and Boltzmann transport (24 atoms, 26 bands, 746 irreducible k-points): 39 s on 4 vCPUs (AMD EPYC).", "Together these used 5.6 vCPU-hours."]}}